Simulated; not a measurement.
{"title": "Co-reactant's ligand exchange, on α-cristobalite SiO₂(101) with 4.9 single silanols per nm²: first Pd(hfac)₂ binds at O–H and loses hfac as Hhfac; and in this step H₂O replaces the grafted group's hfac with OH, releasing Hhfac", "sort": "co-reactant's ligand exchange", "process": "Steps of this sort occur in a co-reactant's half-cycle of atomic layer deposition. These molecules and this surface are one of many combinations that were calculated for comparison, and need not be a working process.", "equation": "O–Pd(hfac)* + H₂O → O–Pd(OH)* + Hhfac", "notation": "A star marks what is bound to the surface. The atoms before a grafted atom count the surface's hydrogens that its ligands have taken, and it may be bonded to more. hfac is hexafluoroacetylacetonato.", "surface": "α-cristobalite SiO₂(101) with 4.9 single silanols per nm², carrying the product of O–H* + Pd(hfac)₂ → O–Pd(hfac)* + Hhfac. Its Pd atom is bonded to one O and one OH of the face's own", "molecules": ["Pd(hfac)₂, bis(hexafluoroacetylacetonato)palladium", "H₂O, water", "Hhfac, hexafluoroacetylacetone (enol)"], "series": [{"series": "on α-cristobalite SiO₂(101) with 4.9 single silanols per nm²: first M(hfac)₂ binds at O–H and loses hfac as Hhfac; and in this step H₂O replaces the grafted group's hfac with OH, releasing Hhfac", "what_changes": "the central atom M", "here": "Pd"}, {"series": "on α-cristobalite SiO₂(101) with 4.9 single silanols per nm²: first PdL₂ binds at O–H and loses L as HL; and in this step H₂O replaces the grafted group's L with OH, releasing HL", "what_changes": "the ligand L", "here": "hfac"}, {"series": "on α-cristobalite SiO₂(101) with 4.9 single silanols per nm²: first Pd(hfac)₂ binds at O–H and loses hfac as Hhfac; and in this step HY replaces the grafted group's hfac with Y, releasing Hhfac", "what_changes": "the molecule HY", "here": "H₂O"}, {"series": "on α-cristobalite SiO₂(101) with 4.9 single silanols per nm²: first Pd(hfac)₂ binds at O–H and loses hfac as Hhfac; and in this step H₂O replaces the grafted group's hfac with OH, releasing Hhfac, with or without a helper, whose own adsorption counts in energies from the gas", "what_changes": "the helping molecule", "here": "none"}], "method": {"slab": "The slab was cut from the bulk crystal, with two sheets of tetrahedra. Its lowest layers are held at the bulk's places, and their cut bonds are capped with H. Its top was annealed with the learned potential PET-MAD-S 1.6, and r²SCAN+rVV10 then chose among several forms. The cell has r²SCAN+rVV10's own lattice constants. For this record DFT relaxed all but the 40 held atoms of the slab's 126 (PdSi₃₂C₅H₁₆O₆₆F₆), in a periodic cell of 12.86 by 12.86 Å at 99° (1.63 nm²) that is 27.5 Å high. Any DFT that went into making the slab beforehand, as for its lattice constants, was done in our DFT code, another plane-wave PAW code.", "dft": "Plane-wave PAW DFT in VASP 6.6.1, with a cutoff of 500 eV, the Γ point alone, Gaussian smearing of 0.01 eV and a dipole correction. Each gas is one molecule in a box, at the same cutoff. The PAW datasets are VASP's C_GW_new, F_GW_new, H_GW, O_GW_new, Pd_sv_GW and Si, whose projectors are applied in real space on slabs. Structures were converged on r²SCAN+rVV10's own forces, to 0.03 eV/Å unless a doubt says otherwise, by our optimiser, in which a learned potential only chooses the next point. Each energy is then a single point from a fresh start, with its total moment held at a whole number. Where a closed shell on a slab had orbitals that polarise easily, or a narrow gap, a start with opposed moments was tried too, and a triplet if that won, if the gap was narrow or, in r²SCAN+rVV10, if one atom had filled and empty levels close together. A molecule with a small gap was tried at other total moments. Other methods began from r²SCAN+rVV10's moments, and on a slab kept an open shell's total. The lowest state is given, and that search can miss a lower one. The values in HSE06-D3(BJ), rev-vdW-DF2 and RPBE are such single points on r²SCAN+rVV10's structures, and not those methods' own minima or saddles. RPBE has no dispersion term, so can put a state that dispersion binds, as it does a large adsorbed molecule, far too high. Short launches in RPBE start each run, seed its spins, and print the charges of r²SCAN+rVV10's orbitals, which they then hold still. Their energies and forces, of which VASP can warn, aren't used.", "search": "Paths were searched with the potential PET-MAD (PET-MAD-S 1.6, learned from r²SCAN without spin), with D3(BJ) added. From 6 choices of reacting atoms it relaxed 224 poses with the bonds half made, tried to climb from 32 of them to saddles, and drove the bonds from 20 other starts, and found 17 paths, repeats included. The choices were of these sorts: at the grafted Pd, with the molecule's hydrogen going straight to the hfac; at the grafted Pd, with the molecule's proton passed on by an OH bonded to one Si; at the grafted Pd, with the molecule's proton passed on by an OH bonded to one Pd and one Si. A second learned potential made 192 further searches for saddles and relaxed 200 poses of the adsorbed gas. 6 of the lowest paths were then tried in DFT. The record gives one that runs downhill from the gas if there is one, and otherwise the lowest, preferring those without side reactions. Each saddle has a negative curvature in DFT, and was followed down on both sides. A lower path, or another reaction altogether, may exist. Any barrier between the gas and the path's start wasn't searched for in DFT.", "clusters": "A value “on a cluster” is the slab's in HSE06-D3(BJ), plus the named method's less HSE06-D3(BJ)'s on C5H8F6O5PdSi, which is cut from each structure around the reacting atoms, with H on its 4 cut bonds. A gas is its own cluster. Those runs are PySCF's, all-electron and scalar-relativistic (X2C), with density fitting and no counterpoise correction. The functionals are in x2c-TZVPPall with added diffuse functions, and the VV10 and rVV10 terms are evaluated on densities that were converged without them. Whatever the cluster leaves out, such as most of a molecule's binding by dispersion, stays the hybrid's. As a test of the cut, the change from r²SCAN+rVV10 to HSE06-D3(BJ) in the barrier differs by 0.07 eV between cluster and slab, or 4% of that value. In six other cases, ωB97M-V's values on a cluster lay a mean 0.07 eV (6%) from its values on the whole slab in our DFT code, mostly binding more, and 0.19 eV (25%) for one adsorption.", "zero_point_terms": "They are harmonic, from the vibrations of 11 atoms at and around the reacting bonds, with all the others held. Each is for r²SCAN+rVV10's own states, and needn't suit a method whose value is between others. None is given for a value whose free molecule isn't wholly among those atoms. DFT's are from central differences of 0.03 Å, which soften the turning of an X–H, so that a free H₂'s or HF's reads up to about 200i cm⁻¹. "}, "known_errors": ["This sort of step missed our check against measurements. Against 4 measured apparent activation energies, of silanes with silica's OH and of water with Al–CH₃, with zero-point terms added, r²SCAN+rVV10 was off by 0.27 eV on average (31% of their mean size), and too low in 2. On the same structures the error was 0.26 eV (30%) in HSE06-D3(BJ), 0.28 eV (33%) in rev-vdW-DF2, 0.48 eV (56%) in RPBE. Of 5 differences over 0.3 eV between those cases, r²SCAN+rVV10 had the right sign in 3, and was off by 0.45 eV (55%) on average. One reference was measured in supercritical CO₂, and one is our slope through two measured rates. No barrier of a metal precursor, or on a nitride, was checked. As a rough test of energies, one molecule's ligand exchanges in r²SCAN+rVV10 released this share of a whole cycle's measured heat, which includes the film's condensation: 72% for Al₂O₃. These checks, and any counts of repeated searches, are from calculations in our DFT code, another code. On our DFT code's structures for 81 cases, VASP's barriers and energies differed from that code's by a mean 0.016 eV in r²SCAN+rVV10 (1.4% of their mean size), by 0.009 eV or less in HSE06-D3(BJ) and RPBE (under 1%), and by 0.031 eV in rev-vdW-DF2 (3%). In the 38 quickest of 64 cases that were repeated whole, r²SCAN+rVV10's values differed by a median 0.013 eV (1%). But three of those searches ended with another path or site, and had values up to fourfold, or 1.5 eV, apart.", "In 97 random steps of this kind, searched with one potential, a second search with twice the tries found a path more than 0.1 eV lower, or one with no barrier, in 16, where barriers averaged 0.9 eV. Three slower ones hadn't ended, and neither search can find a mechanism that wasn't among its routes.", "In our DFT code, a finer k-mesh moved barriers and reaction energies by under 0.01 eV on average (under 1%), and by 0.17 eV at most.", "Energies are electronic ones, extrapolated to no smearing, with no zero-point, thermal or entropy terms and no spin–orbit coupling. They hold for this slab and coverage, and the slab's size wasn't varied for this case."], "doubts": ["Some of these results are doubtful; see the notes after them."], "reacting_bonds": {"site_and_mechanism": "at the grafted Pd, with the molecule's hydrogen going straight to the hfac", "bonds_to_form": ["H128–O125", "Pd112–O127"], "bonds_to_break": ["O127–H128"], "bonds_free_to_break_or_stay": ["Pd112–O118", "Pd112–O125"]}, "outcome": "One saddle was found on the path. The path's largest rise is from the adsorbed complex to the products apart.", "values": [{"quantity": "barrier", "definition": "The energy of the saddle less that of the adsorbed complex. The path itself starts 0.32 eV above the latter, and no barrier between those two was calculated.", "eV": {"r²SCAN+rVV10": 1.77, "HSE06-D3(BJ)": 1.83, "rev-vdW-DF2": 1.7, "RPBE": 1.99, "ωB97M-V on a cluster": 1.78}, "agreement": "The slab's 3 methods with dispersion span 0.13 eV, or 7% of r²SCAN+rVV10's value.", "zero_point_term_to_add_eV": {"r²SCAN+rVV10": -0.08}}, {"quantity": "saddle's energy from the gas", "definition": "The energy of the saddle less that of the reactants apart. It's negative where the saddle lies below the gas's level.", "eV": {"r²SCAN+rVV10": 0.93, "HSE06-D3(BJ)": 1.06, "rev-vdW-DF2": 0.91, "RPBE": 1.46, "ωB97M-V on a cluster": 1.03}, "agreement": "The slab's 3 methods with dispersion agree on the sign, and span 0.15 eV, or 16% of r²SCAN+rVV10's value. RPBE, without dispersion, has the same sign as r²SCAN+rVV10.", "zero_point_term_to_add_eV": {"r²SCAN+rVV10": 0.05}}, {"quantity": "reverse barrier", "definition": "The energy of the saddle less that of the path's end.", "eV": {"r²SCAN+rVV10": 0.05, "HSE06-D3(BJ)": 0.03, "rev-vdW-DF2": 0.03, "RPBE": 0.02, "ωB97M-V on a cluster": 0.04}, "agreement": "The slab's 3 methods with dispersion span 0.02 eV.", "zero_point_term_to_add_eV": {"r²SCAN+rVV10": -0.06}}, {"quantity": "largest rise", "definition": "Each method's own largest rise from one state to a later one, between the reactants and the products, among the states that it calculated. In r²SCAN+rVV10 it's from the adsorbed complex to the products apart.", "eV": {"r²SCAN+rVV10": 3.0, "HSE06-D3(BJ)": 2.85, "rev-vdW-DF2": 2.8, "RPBE": 2.02, "ωB97M-V on a cluster": 2.86}, "agreement": "The slab's 3 methods with dispersion span 0.20 eV, or 7% of r²SCAN+rVV10's value."}, {"quantity": "adsorption energy", "definition": "The energy of the adsorbed complex less that of the reactants apart. It's negative where the gas binds. The value includes a change of the surface's own, in which O105–Pd112 parted. Only places near the reacting sites were searched.", "eV": {"r²SCAN+rVV10": -0.84, "HSE06-D3(BJ)": -0.78, "rev-vdW-DF2": -0.79, "RPBE": -0.53, "ωB97M-V on a cluster": -0.75}, "agreement": "The slab's 3 methods with dispersion agree on the sign, and span 0.06 eV, or 7% of r²SCAN+rVV10's value. RPBE, without dispersion, has the same sign as r²SCAN+rVV10.", "zero_point_term_to_add_eV": {"r²SCAN+rVV10": 0.13}}, {"quantity": "reaction energy", "definition": "The energy of the products apart less that of the reactants apart. It's negative where the step releases energy. The surface after was relaxed from this path's end, and may not be in its lowest form.", "eV": {"r²SCAN+rVV10": 2.16, "HSE06-D3(BJ)": 2.08, "rev-vdW-DF2": 2.01, "RPBE": 1.49, "ωB97M-V on a cluster": 2.11}, "agreement": "The slab's 3 methods with dispersion agree on the sign, and span 0.15 eV, or 7% of r²SCAN+rVV10's value. RPBE, without dispersion, has the same sign as r²SCAN+rVV10."}, {"quantity": "reaction energy to the lowest product found", "definition": "The same equation's energy, to the lowest product of a separate search over sites and conformers, which a learned potential proposed and DFT relaxed. No path to that product was calculated. This case's series take this value. Its route or site, before it relaxed: at the grafted Pd, with the molecule's proton passed on by an OH bonded to one Pd and one Si. In it O105 is bonded to H128 and Si81; Pd112 is bonded to O127, O98, O69 and O97; O127 is bonded to H129 and Pd112; H128 is bonded to O105.", "eV": {"r²SCAN+rVV10": 1.58, "HSE06-D3(BJ)": 1.5, "rev-vdW-DF2": 1.49, "RPBE": 1.05}, "agreement": "The slab's 3 methods with dispersion agree on the sign, and span 0.09 eV, or 6% of r²SCAN+rVV10's value. RPBE, without dispersion, has the same sign as r²SCAN+rVV10."}, {"quantity": "reaction energy before anything leaves", "definition": "The energy of the path's end less that of the reactants apart.", "eV": {"r²SCAN+rVV10": 0.87, "HSE06-D3(BJ)": 1.02, "rev-vdW-DF2": 0.89, "RPBE": 1.44, "ωB97M-V on a cluster": 1.0}, "agreement": "The slab's 3 methods with dispersion agree on the sign, and span 0.15 eV, or 17% of r²SCAN+rVV10's value. RPBE, without dispersion, has the same sign as r²SCAN+rVV10.", "zero_point_term_to_add_eV": {"r²SCAN+rVV10": 0.11}}, {"quantity": "desorption energy of what leaves", "definition": "The energy of the products apart less that of the path's end. It includes the surface's relaxation afterwards, and no barrier to it was searched for.", "eV": {"r²SCAN+rVV10": 1.28, "HSE06-D3(BJ)": 1.05, "rev-vdW-DF2": 1.13, "RPBE": 0.05, "ωB97M-V on a cluster": 1.12}, "agreement": "The slab's 3 methods with dispersion agree on the sign, and span 0.23 eV, or 18% of r²SCAN+rVV10's value. RPBE, without dispersion, has the same sign as r²SCAN+rVV10."}], "rate_constants": {"about": "log₁₀ of rates in s⁻¹ over one saddle at one site, by harmonic transition-state theory. Each takes its method's energies, and r²SCAN+rVV10's quantum vibrations of the atoms that the zero-point terms cover, with those under 50 cm⁻¹ raised to that. The spread is that of the methods with dispersion. It isn't the whole error, since tunnelling, other paths, anharmonic motion and the other atoms' entropy are left out. None is given where a barrier is too low for the theory, or from a molecule that the method binds by under 3kT. They haven't been checked against measurements, and aren't rates of growth or etching.", "tables": [{"of": "From the gas over the saddle. It's for a free site and an ideal gas at 1 Torr, and holds while adsorbed molecules mostly desorb again. None is given where they would mostly fill the site. The products lie above this saddle, so the whole step can be far slower.", "rates": [{"celsius": 100, "log10_per_second": {"r²SCAN+rVV10": -11.1, "HSE06-D3(BJ)": -12.9, "rev-vdW-DF2": -10.9, "RPBE": -18.3, "ωB97M-V on a cluster": -12.5}, "spread_in_decades": 2.0}, {"celsius": 200, "log10_per_second": {"r²SCAN+rVV10": -8.4, "HSE06-D3(BJ)": -9.8, "rev-vdW-DF2": -8.3, "RPBE": -14.1, "ωB97M-V on a cluster": -9.5}, "spread_in_decades": 1.5}, {"celsius": 300, "log10_per_second": {"r²SCAN+rVV10": -6.6, "HSE06-D3(BJ)": -7.8, "rev-vdW-DF2": -6.6, "RPBE": -11.3, "ωB97M-V on a cluster": -7.6}, "spread_in_decades": 1.2}, {"celsius": 400, "log10_per_second": {"r²SCAN+rVV10": -5.4, "HSE06-D3(BJ)": -6.4, "rev-vdW-DF2": -5.3, "RPBE": -9.4, "ωB97M-V on a cluster": -6.2}, "spread_in_decades": 1.1}]}, {"of": "From the adsorbed complex over the saddle. The molecule can desorb instead, so this doesn't rank gases by how readily they react. The products lie above this saddle, so the whole step can be far slower.", "rates": [{"celsius": 100, "log10_per_second": {"r²SCAN+rVV10": -10.2, "HSE06-D3(BJ)": -11.1, "rev-vdW-DF2": -9.3, "RPBE": -13.2, "ωB97M-V on a cluster": -10.4}, "spread_in_decades": 1.8}, {"celsius": 200, "log10_per_second": {"r²SCAN+rVV10": -5.3, "HSE06-D3(BJ)": -6.0, "rev-vdW-DF2": -4.6, "RPBE": -7.7, "ωB97M-V on a cluster": -5.5}, "spread_in_decades": 1.4}, {"celsius": 300, "log10_per_second": {"r²SCAN+rVV10": -2.2, "HSE06-D3(BJ)": -2.7, "rev-vdW-DF2": -1.6, "RPBE": -4.1, "ωB97M-V on a cluster": -2.3}, "spread_in_decades": 1.1}, {"celsius": 400, "log10_per_second": {"r²SCAN+rVV10": 0.0, "HSE06-D3(BJ)": -0.4, "rev-vdW-DF2": 0.6, "RPBE": -1.6, "ωB97M-V on a cluster": -0.1}, "spread_in_decades": 1.0}]}]}, "notes": ["HSE06-D3(BJ)'s exact exchange is on VASP's coarser grid (PRECFOCK = Fast). "], "states": {"about": "All of these are r²SCAN+rVV10's, unless a key names another method. An atom's number is its place in the cell, and a bonded neighbour is any atom within about 1.3 times the sum of the covalent radii, which at a saddle can be a mere contact. Energies count from the surface before the step, with any arriving gas far away. An imaginary wavenumber is from DFT's curvature along a direction that the optimiser's model gave, so its size is roughly a lower limit. Stiff vibrations are the harmonic ones above 1300 cm⁻¹, of the atoms around the reacting bonds alone. A slab's gap and edges are those of the whole thin slab at its k-points, surface states and underside included, so they aren't the material's own. Where a molecule has no bound empty level, its LUMO is a state of its box. The dipole is the whole cell's, and is positive where its positive end is on top. Bader's charges are from VASP's smooth valence density, in basins that critic2 found, and in tests lay up to 0.23 e from those of our DFT code (about 6% of Si's, and 10% of H's). Bader's charges are left out where their basins were doubtful, and on a slab with covalent bonds between like atoms, where their signs can mislead. Hirshfeld's are on another scale, and are usually several times smaller. ", "in_order": [{"state": "the surface before the step", "is": "a minimum", "lengths_Å": {"Pd112–O118": 1.96, "Pd112–O125": 1.98}, "stiff_vibrations_per_cm": [1467, 1579, 3722], "bonded_neighbours_Å": {"Pd112": "O118 1.96, O125 1.98, O98 1.99, O105 2.12", "O118": "C117 1.26, Pd112 1.96", "O125": "C120 1.27, Pd112 1.98"}, "hirshfeld_charges_e": {"O118": -0.17, "O125": -0.2}, "gap_eV": {"r²SCAN+rVV10": 2.63, "HSE06-D3(BJ)": 4.0}, "band_edges_from_the_vacuum_eV": {"r²SCAN+rVV10": {"highest_filled": -6.66, "lowest_empty": -4.02}, "HSE06-D3(BJ)": {"highest_filled": -7.54, "lowest_empty": -3.54}}, "dipole_e_Å": 0.04}, {"state": "the arriving gas", "is": "a molecule of H₂O", "lengths_Å": {"O127–H128": 0.96}, "stiff_vibrations_per_cm": [1629, 3778, 3882], "bonded_neighbours_Å": {"O127": "H128 0.96, H129 0.96", "H128": "O127 0.96"}, "bader_charges_e": {"O127": -1.25, "H128": 0.62}, "hirshfeld_charges_e": {"O127": -0.31, "H128": 0.15}, "homo_lumo_gap_eV": {"r²SCAN+rVV10": 7.19, "HSE06-D3(BJ)": 7.95}}, {"state": "the adsorbed complex", "is": "a minimum off the path, the lowest that was found with the gas whole, which may lie at another site", "energy_eV": -0.84, "lengths_Å": {"O127–H128": 0.99, "O127–Pd112": 2.05, "H128–O105": 1.68}, "stiff_vibrations_per_cm": [1474, 1582, 1651, 3226, 3560, 3691], "bonded_neighbours_Å": {"O105": "H102 0.97, Si81 1.64", "Pd112": "O118 1.97, O125 1.98, O98 1.98, O127 2.05", "O127": "H129 0.98, H128 0.99, Pd112 2.05", "H128": "O127 0.99"}, "bader_charges_e": {"O105": -1.49, "Pd112": 0.99, "O127": -1.26, "H128": 0.69, "sum over the atoms from the gas": 0.15}, "hirshfeld_charges_e": {"O105": -0.25, "O127": -0.21, "H128": 0.12}, "gap_eV": {"r²SCAN+rVV10": 2.8, "HSE06-D3(BJ)": 4.01}, "dipole_e_Å": -0.04, "other_bonds_since_the_reactants": "O105–Pd112 parted"}, {"state": "the path's start", "is": "a minimum", "energy_eV": -0.53, "lengths_Å": {"H128–O125": 2.51, "Pd112–O127": 2.09, "O127–H128": 0.97, "Pd112–O118": 1.97, "Pd112–O125": 1.98}, "other_bonds_since_the_reactants": "O105–Pd112 parted"}, {"state": "the saddle", "is": "a saddle", "energy_eV": 0.93, "lengths_Å": {"H128–O125": 1.04, "Pd112–O127": 1.99, "O127–H128": 1.68, "Pd112–O118": 2.03, "Pd112–O125": 2.04}, "angles_deg": {"O127–H128–O125": 125, "Pd112–O125–H128": 85, "H128–O127–Pd112": 73, "O118–Pd112–O127": 167, "O125–Pd112–O127": 74}, "imaginary_wavenumber_per_cm": 260, "stiff_vibrations_per_cm": [1404, 1606, 2634, 3623, 3641], "bonded_neighbours_Å": {"Pd112": "O98 1.93, O127 1.99, O118 2.03, O125 2.04", "O118": "C117 1.24, Pd112 2.03", "O125": "H128 1.04, C120 1.33, Pd112 2.04", "O127": "H129 0.97, Pd112 1.99", "H128": "O125 1.04"}, "bader_charges_e": {"Pd112": 0.97, "O118": -1.06, "O125": -1.21, "O127": -1.14, "H128": 0.71}, "hirshfeld_charges_e": {"O118": -0.15, "O125": -0.12, "O127": -0.29, "H128": 0.14}, "gap_eV": {"r²SCAN+rVV10": 1.57, "HSE06-D3(BJ)": 2.8}, "dipole_e_Å": 0.36, "other_bonds_since_the_reactants": "O105–Pd112 parted"}, {"state": "the path's end", "is": "a minimum", "energy_eV": 0.87, "lengths_Å": {"H128–O125": 0.98, "Pd112–O127": 1.95, "O127–H128": 2.31, "Pd112–O118": 2.03, "Pd112–O125": 2.08}, "stiff_vibrations_per_cm": [1433, 1619, 3480, 3644, 3654], "bonded_neighbours_Å": {"Pd112": "O98 1.93, O127 1.95, O118 2.03, O125 2.08", "O118": "C117 1.24, Pd112 2.03", "O125": "H128 0.98, C120 1.34, Pd112 2.08", "O127": "H129 0.97, Pd112 1.95", "H128": "O125 0.98"}, "bader_charges_e": {"Pd112": 0.97, "O118": -1.07, "O125": -1.21, "O127": -1.12, "H128": 0.72}, "hirshfeld_charges_e": {"O118": -0.15, "O125": -0.11, "O127": -0.32, "H128": 0.17}, "gap_eV": {"r²SCAN+rVV10": 1.39, "HSE06-D3(BJ)": 2.59}, "dipole_e_Å": 0.49, "other_bonds_since_the_reactants": "O105–Pd112 parted"}, {"state": "the surface after the step", "is": "a minimum", "lengths_Å": {"Pd112–O127": 1.94}, "stiff_vibrations_per_cm": [3725, 3759], "bonded_neighbours_Å": {"Pd112": "O127 1.94, O98 1.95, O105 2.12", "O127": "H129 0.97, Pd112 1.94"}, "bader_charges_e": {"Pd112": 0.85, "O127": -1.05}, "hirshfeld_charges_e": {"O127": -0.28}, "gap_eV": {"r²SCAN+rVV10": 1.89, "HSE06-D3(BJ)": 3.5}, "band_edges_from_the_vacuum_eV": {"r²SCAN+rVV10": {"highest_filled": -6.52, "lowest_empty": -4.63}, "HSE06-D3(BJ)": {"highest_filled": -7.55, "lowest_empty": -4.04}}, "dipole_e_Å": -0.12}, {"state": "the leaving gas", "is": "a molecule of C₅H₂O₂F₆", "lengths_Å": {"H128–O125": 1.01}, "stiff_vibrations_per_cm": [1385, 1545, 1662, 2860], "bonded_neighbours_Å": {"O118": "C117 1.24", "O125": "H128 1.01, C120 1.31", "H128": "O125 1.01"}, "bader_charges_e": {"O118": -1.14, "O125": -1.2, "H128": 0.7}, "hirshfeld_charges_e": {"O118": -0.19, "O125": -0.14, "H128": 0.13}, "homo_lumo_gap_eV": {"r²SCAN+rVV10": 3.74, "HSE06-D3(BJ)": 4.66}}]}, "structures": {"about": "Positions in Å of the reacting groups and the atoms that hold them, with the vacuum along +z. The slab is periodic in its plane, so two bonded atoms may be printed a cell apart. The minima and saddles are r²SCAN+rVV10's.", "the path's start": "O98 1.14 11.25 13.88; Pd112 2.37 10.96 15.37; F113 0.83 6.69 15.98; C114 2.15 6.80 16.12; F115 2.75 6.28 15.04; F116 2.52 6.07 17.19; C117 2.55 8.28 16.28; O118 1.96 9.03 15.45; C119 3.48 8.60 17.26; C120 3.94 9.89 17.50; C121 4.96 10.06 18.64; F122 5.31 11.33 18.81; F123 4.45 9.60 19.80; F124 6.07 9.35 18.38; O125 3.62 10.96 16.91; H126 3.87 7.80 17.88; O127 2.82 12.99 15.14; H128 3.63 13.14 15.65; H129 3.10 13.01 14.19", "the saddle": "O98 0.82 11.22 13.86; Pd112 2.12 11.22 15.29; F113 1.46 6.74 16.10; C114 2.72 7.10 16.28; F115 3.50 6.45 15.41; F116 3.10 6.74 17.52; C117 2.90 8.63 16.12; O118 1.95 9.22 15.58; C119 4.16 9.16 16.56; C120 4.48 10.47 16.73; C121 5.89 10.89 17.11; F122 6.10 12.17 16.82; F123 6.07 10.74 18.44; F124 6.80 10.14 16.48; O125 3.58 11.45 16.70; H126 4.94 8.43 16.75; O127 2.71 13.12 15.18; H128 3.77 12.35 16.23; H129 3.16 13.19 14.32", "the path's end": "O98 0.83 11.18 13.89; Pd112 2.20 11.17 15.26; F113 1.32 6.68 15.91; C114 2.58 6.97 16.15; F115 3.35 6.31 15.27; F116 2.91 6.54 17.38; C117 2.85 8.48 16.05; O118 1.98 9.17 15.51; C119 4.13 8.91 16.56; C120 4.54 10.18 16.75; C121 5.97 10.48 17.19; F122 6.23 11.79 17.02; F123 6.13 10.20 18.49; F124 6.84 9.76 16.50; O125 3.73 11.25 16.66; H126 4.85 8.13 16.78; O127 2.57 13.09 15.13; H128 4.20 12.08 16.41; H129 3.07 13.17 14.30"}, "notes_on_the_results": {"doubts": ["Another proposed path, which might be lower, came to nothing in DFT. The path has a hump, at which no saddle was found.", "This path's product lies 0.6 eV above the lowest that was found in r²SCAN+rVV10, so the rise to it is this path's alone, and the step's may be far lower."]}, "run_times": ["search for the lowest product with the learned potential PET-MAD and D3(BJ), 2 runs (129 to 141 atoms): 463 to 912 s each on 16 vCPUs (AMD EPYC, Intel Xeon).", "first guesses at the step's saddles with the learned potential PET-MAD and D3(BJ), 2 runs (129 to 141 atoms): 568 to 793 s each on 16 vCPUs (AMD EPYC).", "relaxations with a learned potential, and not DFT, 3 runs (114 to 129 atoms): 34 to 66 s each on one shared H100.", "checks of the proposed structures with the learned potential PET-MAD and D3(BJ), 3 runs (129 to 141 atoms): 92 to 781 s each on 8 vCPUs (AMD EPYC, Intel Xeon).", "search for the step's paths with the learned potential PET-MAD and D3(BJ) (129 atoms): 7,094 s on 16 vCPUs (AMD EPYC).", "searches for saddles and their ends with a learned potential, and not DFT, 3 runs (129 atoms): 13 to 294 s each on one shared H100.", "single points of a molecule or a capped cluster in HSE06-D3(BJ), ωB97M-V, r²SCAN+rVV10, in a triple-zeta basis, in PySCF, 2 runs (15 to 23 atoms): 110 to 587 s each on 16 vCPUs (AMD EPYC, Intel Xeon).", "single points of a molecule or a capped cluster in HSE06-D3(BJ), ωB97M-V, r²SCAN+rVV10, in a triple-zeta basis, in PySCF, 2 runs (3 to 11 atoms): 15 to 68 s each on 8 vCPUs (AMD EPYC).", "single points of a molecule or a capped cluster in HSE06-D3(BJ), ωB97M-V, r²SCAN+rVV10, in a triple-zeta basis, in PySCF, 3 runs (26 atoms): 257 to 279 s each on 32 vCPUs (AMD EPYC)."]}